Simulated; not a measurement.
{"formula": "Hf2WZn", "space_group": "P4/mmm", "property": "Bader charges", "method": {"name": "r²SCAN, with Bader's analysis of the density", "program": "our DFT code", "known_error": "In our tests on over 100 crystals, our DFT code's and VASP's mean charges of an element differed by 0.01 e in the median, and by about 0.3 e at most, in perchlorates, where our DFT code's match a calculation with all the electrons."}, "notes": ["A Bader charge is not an oxidation state: in a salt it's usually smaller, and in an alloy it also counts how the atoms share the space.", "Our own script averages the atoms' charges, and gives any maximum of the density on a bond between two like atoms of a non-metal or metalloid to those atoms.", "Electrons between the atoms, as in an electride, count as an atom's unless the density has a maximum there.", "The values leave out spin–orbit coupling."], "values": {"mean_charges_e": {"Hf": 1.2, "W": -1.43, "Zn": -0.98}, "mean_basin_volumes_Å3": {"Hf": 15.2, "W": 23.4, "Zn": 19.4}}, "structure": {"cell": {"a": 3.363, "c": 6.471}, "sites": [["Hf", "2g", 0, 0, 0.2416], ["W", "1c", 0.5, 0.5, 0], ["Zn", "1d", 0.5, 0.5, 0.5]], "relaxed_in": "r²SCAN", "starting_structure": "a calculated one from the Alexandria database"}, "ground_state": {"method": "r²SCAN", "program": "our DFT code", "energy_above_hull_meV_per_atom": 98, "magnetic_order": "none"}, "run_times": {"this_property": ["Our DFT code, r²SCAN single point with Bader charges (4 atoms, 2,744 k-points): 52 s on 4 vCPUs (Intel Xeon)."]}}